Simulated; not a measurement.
{"formula": "Mg16PtZn12", "space_group": "Cm", "property": "relaxed structure and formation energy", "method": {"name": "r²SCAN", "program": "dft", "known_error": "On alloys and other crystals with few anions or none in our tests, it missed measured formation enthalpies by 0.05 eV per atom and volumes by 1.5% on average. Its competing phases and elements may have used any of our builds. Put on one zero, their energies agreed within 0.13 meV per atom in nine of ten, but about one magnetic run in fifty ended in another state."}, "notes": ["The values with spin–orbit coupling rest on a further run, with no atom moved. All the others leave it out.", "The hull is built from a list of measured and predicted phases of these elements, in the same method. Most of those were relaxed by a learned potential and then loosely by DFT, which in a few left the potential's cell as it was.", "In our tests the cohesive energies of 22 transition metals missed by 0.4 eV per atom on average, and a compound carries its elements' errors in proportion.", "The states at the Fermi level are averaged over about 0.1 eV.", "A label such as Mg1 counts that element's sites, in the structure's order.", "The formation energy is relative to hcp Mg, fcc Pt and hcp Zn.", "Our list of phases has no other structure of this formula, so none was compared."], "structure": {"cell": {"a": 10.161, "b": 13.898, "c": 8.807, "beta": 123.98}, "sites": [["Mg", "2a", 0, 0, 0], ["Mg", "2a", 0.0623, 0, 0.6872], ["Mg", "2a", 0.3264, 0, 0.3501], ["Mg", "2a", 0.6086, 0, 0.3224], ["Mg", "4b", 0.0246, 0.2994, 0.3324], ["Mg", "4b", 0.0313, 0.3818, 0.995], ["Mg", "4b", 0.2163, 0.1887, 0.6933], ["Mg", "4b", 0.3223, 0.3193, 0.0086], ["Mg", "4b", 0.3481, 0.3451, 0.4171], ["Mg", "4b", 0.464, 0.1546, 0.6192], ["Pt", "2a", 0.3309, 0, 0.668], ["Zn", "2a", 0.6507, 0, 0.8326], ["Zn", "2a", 0.8134, 0, 0.185], ["Zn", "4b", 0.0162, 0.1876, 0.835], ["Zn", "4b", 0.0857, 0.093, 0.3663], ["Zn", "4b", 0.1794, 0.191, 0.1954], ["Zn", "4b", 0.2532, 0.4022, 0.6584], ["Zn", "4b", 0.2835, 0.0933, 0.0335]], "relaxed_in": "r²SCAN", "before_relaxation": {"source": "a calculated one from the Alexandria database", "space_group": "Cm", "cell": {"a": 10.312, "b": 13.886, "c": 8.721, "beta": 121.44}, "sites": [["Mg", "2a", 0, 0, 0], ["Mg", "2a", 0.0492, 0, 0.6694], ["Mg", "2a", 0.308, 0, 0.3368], ["Mg", "2a", 0.6094, 0, 0.335], ["Mg", "4b", 0.0124, 0.3016, 0.3208], ["Mg", "4b", 0.0256, 0.3828, 0.9936], ["Mg", "4b", 0.2167, 0.1897, 0.6813], ["Mg", "4b", 0.3135, 0.3171, 0.0036], ["Mg", "4b", 0.3419, 0.3377, 0.4203], ["Mg", "4b", 0.4756, 0.1447, 0.6241], ["Pt", "2a", 0.325, 0, 0.6737], ["Zn", "2a", 0.6625, 0, 0.8489], ["Zn", "2a", 0.8081, 0, 0.1946], ["Zn", "4b", 0.0118, 0.1898, 0.8256], ["Zn", "4b", 0.0723, 0.0931, 0.3582], ["Zn", "4b", 0.1672, 0.1926, 0.1816], ["Zn", "4b", 0.26, 0.402, 0.6657], ["Zn", "4b", 0.2724, 0.0933, 0.015]]}}, "values": {"formation_energy_eV_per_atom": -0.147, "energy_above_hull_meV_per_atom": 41, "cohesive_energy_eV_per_atom": 1.9, "band_gap_eV": 0.0, "states_at_fermi_level_per_eV_per_atom": 0.28, "unenhanced_sommerfeld_coefficient_mJ_per_K2_per_mol_of_atoms": 0.67, "density_g_per_cm3": 4.41, "volume_Å3_per_atom": 17.78, "magnetic_order": "none", "formation_energy_with_spin_orbit_eV_per_atom": -0.144, "band_gap_with_spin_orbit_eV": 0.0, "states_at_fermi_level_with_spin_orbit_per_eV_per_atom": 0.29, "dimensions_of_bonding": 3, "is_polar": true, "nearest_neighbours_Å": {"Zn–Zn": 2.54, "Mg–Pt": 2.7, "Mg–Zn": 2.74, "Mg–Mg": 2.91}, "neighbours": {"Mg1": "12 Zn at 2.96 to 3.13 Å and 4 Mg (1 at 3.01, 2 at 3.12 and 1 at 3.15 Å)", "Mg2": "1 Pt at 2.83 Å, 8 Zn at 2.89 to 3.30 Å and 5 Mg (4 at 3.04 and 1 at 3.15 Å)", "Mg3": "1 Pt at 2.77 Å, 6 Zn (2 at 2.84, 2 at 2.88 and 2 at 2.98 Å) and 6 Mg (2 at 2.91, 2 at 3.01 and 2 at 3.49 Å)", "Mg4": "5 Zn (2 at 2.81, 1 at 2.93 and 2 at 3.11 Å) and 7 Mg at 2.93 to 3.02 Å", "Mg5 and Mg9": "5 Zn at 2.76 to 3.11 Å and 8 Mg at 2.92 to 3.49 Å", "Mg6": "5 Zn at 2.74 to 3.07 Å, 1 Pt at 2.93 Å and 7 Mg at 2.96 to 3.33 Å", "Mg7": "5 Zn at 2.75 to 3.09 Å, 1 Pt at 2.93 Å and 7 Mg at 2.96 to 3.16 Å", "Mg8": "7 Mg at 2.92 to 3.55 Å and 9 Zn at 2.95 to 3.27 Å", "Mg10": "1 Pt at 2.70 Å, 5 Zn (3 at 2.75 to 2.87 and 2 at 3.24 to 3.30 Å) and 7 Mg at 2.91 to 3.35 Å", "Pt": "8 Mg at 2.70 to 2.93 Å and 3 Zn (1 at 2.72 and 2 at 2.75 Å)", "Zn1": "3 Zn (1 at 2.58 and 2 at 2.66 Å), 1 Pt at 2.72 Å and 7 Mg at 2.79 to 2.99 Å", "Zn2 and Zn7": "3 Zn at 2.58 to 2.63 Å and 8 Mg at 2.74 to 3.19 Å", "Zn3 and Zn5": "3 Zn at 2.54 to 2.63 Å and 9 Mg at 2.75 to 3.27 Å [distorted icosahedron]", "Zn4": "3 Zn (1 at 2.57, 1 at 2.58 and 1 at 2.63 Å), 1 Pt at 2.75 Å and 8 Mg at 2.75 to 3.30 Å", "Zn6": "3 Zn (1 at 2.54, 1 at 2.66 and 1 at 2.72 Å) and 8 Mg at 2.81 to 3.30 Å"}, "lowest_mixture_of_other_formulas": [{"formula": "MgZn2", "space_group": "P6_3/mmc", "share_of_atoms": 0.621, "formation_energy_eV_per_atom": -0.165, "structure_is_from": "the Materials Project"}, {"formula": "Mg", "share_of_atoms": 0.241}, {"formula": "Mg3Pt", "space_group": "P6_3cm", "share_of_atoms": 0.138, "formation_energy_eV_per_atom": -0.62, "structure_is_from": "the Materials Project"}], "energy_above_that_mixture_meV_per_atom": 41}, "notes_on_the_results": {"notes": ["DFT reaches this structure both by itself and after a learned potential has taken the relaxation's first steps. No distortion of lower symmetry was looked for, except any that an order of spins or orbitals brings, so the crystal may be unstable against one.", "No lower state came from starting with parallel spins."]}, "run_times": {"relaxation_and_ground_state": ["The learned potential PET-MAD, first guess at the structure, which DFT may not use (29 atoms): 16 s on 4 vCPUs (AMD EPYC).", "r²SCAN single point, 6 runs (29 atoms): from 12 s (3×3×3 k-mesh, spin-polarised) to 30 s (4×4×4 k-mesh, light settings) on 16 vCPUs, summing to 2.0 min.", "r²SCAN relaxation, 3 runs (29 atoms): from 31 s (72 k-points, 7 steps) to 51 s (72 k-points, 4 steps) on 16 vCPUs, summing to 2.1 min.", "r²SCAN single point with band energies (29 atoms, 96 k-points, bands at 145 k-points): 45 s on 16 vCPUs (AMD EPYC).", "r²SCAN single point with density of states (29 atoms, 45 k-points, 360-point k-mesh for the density of states): 71 s on 16 vCPUs (Intel Xeon).", "r²SCAN+SOC single point with density of states (29 atoms, 45 k-points, 360-point k-mesh for the density of states): 86 s on 16 vCPUs (AMD EPYC).", "Together these used 2.0 vCPU-hours."]}}